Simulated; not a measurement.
{"formula": "AgInO2", "space_group": "R-3m", "property": "relaxed structure and ground state", "method": {"name": "PBE", "program": "dft", "in_general": "The crystal is relaxed with density functional theory in a plane-wave PAW code, using PBE, a GGA functional, with spin. DFT starts from a learned potential's guess (PET-MAD or PET-OMat) where that lies near the starting structure, and from the starting structure too where the guess goes far. A few collinear magnetic orders are tried wherever a moment survives, and the relaxation keeps the starting symmetry unless such an order lowers it. All this is at 0 K, for perfectly ordered crystals, without zero-point energy, spin–orbit coupling, a Hubbard U or long-range dispersion forces."}, "structure": {"cell": {"a": 3.337, "c": 19.084}, "sites": [["Ag", "3a", 0, 0, 0], ["In", "3b", 0, 0, 0.5], ["O", "6c", 0, 0, 0.11]], "relaxed_in": "PBE", "starting_structure": "a measured one from the Crystallography Open Database", "before_relaxation": {"space_group": "R-3m", "cell": {"a": 3.277, "c": 18.878}, "sites": [["Ag", "3a", 0, 0, 0], ["In", "3b", 0, 0, 0.5], ["O", "6c", 0, 0, 0.11]]}}, "values": {"volume_Å3_per_atom": 15.34, "density_g_per_cm3": 6.89, "formation_energy_eV_per_atom": -1.032, "band_gap_eV": 0.22, "least_direct_gap_eV": 0.92, "magnetic_order": "none"}, "measured": ["Measured at an unlisted temperature: a = 3.277 Å and c = 18.878 Å (Köhler and Jansen, Journal of Solid State Chemistry, 1987; COD 1509397). The relaxed volume is 4.8% larger. In the measured cell, the relaxed fractional coordinates put every atom within 0.01 Å of its measured place."], "notes_on_the_results": {"notes": ["Relaxed AgInO₂: space group R-3m, 4 atoms in the primitive cell, 15.34 Å³ per atom, 6.89 g/cm³", "Neighbours: Ag has 2 O at 2.10 Å (180° apart). In has 6 O at 2.21 Å [InO₆ octahedron, angles 82 to 98°]. O has 1 Ag at 2.10 Å and 3 In at 2.21 Å. The shortest Ag–Ag distance is 3.34 Å, In–In 3.34 Å and Ag–In 3.72 Å.", "Formation energy: −1.032 eV per atom, from fcc Ag (space group Fm-3m), tetragonal In (space group I4/mmm) and O₂ molecules.", "Magnetism: no moments. No lower state came from starting with parallel or opposed spins.", "Band gap (PBE): 0.22 eV, indirect, from a point near k = (0.16, 0.42, 1) to Γ. The least direct gap is 0.92 eV, at Γ. Here k is in the reciprocal axes of the conventional cell."]}, "run_times": {"this_calculation": ["PBE single point, 6 runs: from 3 s (4 atoms, 196 k-points, spin-polarised) to 4 s (8 atoms, 128 k-points, spin-polarised, light settings) on 4 vCPUs (AMD EPYC), summing to 20 s.", "PBE relaxation (4 atoms, 432 k-points, 5 steps): 4 s on 4 vCPUs (AMD EPYC).", "PBE single point with band energies, 2 runs (4 atoms, 400 k-points): 3 s (bands at 33 k-points) and 4 s (bands at 214 k-points) on 4 vCPUs (AMD EPYC).", "Together these used 2.1 vCPU-minutes."]}}